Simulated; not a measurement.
{"formula": "WCl4", "space_group": "Cmmm", "property": "relaxed structure and ground state", "method": {"name": "PBE+U (U = 6.2 eV on W)", "program": "dft", "in_general": "The crystal is relaxed with density functional theory in a plane-wave PAW code, using PBE+U, with spin. That is PBE, a GGA functional, with Dudarev's U of 2.4 eV on V, 2.8 eV on Cr, 3.9 eV on Mn, 3.5 eV on Fe, 3.32 eV on Co, 6.2 eV on Ni, 4.38 eV on Mo and 6.2 eV on W. DFT starts from a learned potential's guess (PET-MAD or PET-OMat) where that lies near the starting structure, and from the starting structure too where the guess goes far. A few collinear magnetic orders are tried wherever a moment survives, and the relaxation keeps the starting symmetry unless such an order, or an order of the orbitals, lowers it. All this is at 0 K, for perfectly ordered crystals, without zero-point energy, spin–orbit coupling or long-range dispersion forces. Each U acts on the metal's d orbitals, made orthogonal to its neighbours' orbitals. The values are those that Wang et al. use (2021, Sci. Rep. 11, 15496), but we refitted V's, Cr's and Fe's to measured enthalpies, since theirs act on other orbitals and are too strong on these. With a U the d electrons can settle in several states. So where a magnetic ion's electrons have a choice of orbitals, or a magnet has little or no gap, the DFT code searches for the lowest state within the cell. Where its orbitals have less symmetry than the crystal, the atoms are free to follow.", "caveats": ["The reference energies of O₂, F₂, Cl₂ and each metal with a U, and most values of U, were fitted to measured formation enthalpies, which may have included this crystal's."]}, "caution": "Some of these results are doubtful; see the notes after them.", "values": {"volume_Å3_per_atom": 31.64, "density_g_per_cm3": 3.42, "formation_energy_eV_per_atom": -1.13, "band_gap_eV": 1.39, "least_direct_gap_eV": 1.44, "magnetic_order": "ferromagnetic", "net_spin_moment_μB_per_formula_unit": 2.0, "largest_atomic_spin_moment_μB": 1.35}, "structure": {"cell": {"a": 8.773, "b": 9.622, "c": 3.748}, "sites": [["W", "2a", 0, 0, 0], ["Cl", "4g", 0.2664, 0, 0], ["Cl", "4j", 0, 0.1712, 0.5]], "relaxed_in": "PBE+U (U = 6.2 eV on W)", "starting_structure": "a calculated one from the Materials Project", "before_relaxation": {"space_group": "C2/m", "cell": {"a": 12.186, "b": 6.467, "c": 8.289, "beta": 130.82}, "sites": [["W", "4g", 0, 0.2036, 0], ["Cl", "4i", 0.212, 0, 0.1833], ["Cl", "4i", 0.3233, 0, 0.8472], ["Cl", "8j", 0.0216, 0.2383, 0.295]]}}, "notes_on_the_results": {"notes": ["Relaxed WCl₄: space group Cmmm, 5 atoms in the primitive cell, 31.64 Å³ per atom, 3.42 g/cm³", "The crystal began in space group C2/m with 10 atoms in the primitive cell, and ended within 0.03 Å of this higher symmetry.", "Neighbours: W has 6 Cl (2 at 2.34 and 4 at 2.50 Å) [WCl₆ octahedron, angles 83 to 97°]. Cl1 has 1 W at 2.34 Å. Cl2 has 2 W at 2.50 Å (97° apart). The shortest W–W distance is 3.75 Å.", "The strongest bonds, judged by their lengths, form chains, and the shortest contact between those is Cl–Cl at 4.10 Å.", "DFT ends in this structure from a learned potential's guess, which lay near the starting structure.", "Formation energy: −1.130 eV per atom, from W's fitted energy and Cl₂'s fitted energy.", "Magnetism: undecided, since the lowest states are too close to rank with confidence. One has opposed spins and no net moment, and the results here are for another, which is ferromagnetic, with a net moment of 2.00 μB per formula unit (μ₀M = 0.147 T). The moments within atomic spheres, whose radii are about 0.4 of each atom's shortest bond and so grow with it, are W 1.35, Cl1 −0.04 μB.", "This is the lowest state found from 14 collinear starts. On the structure relaxed from parallel spins, rougher runs with fewer k-points give the states these energies in meV per W, by the share of W–W pairs that are opposed: parallel, 0; none at 3.75 Å and half at 6.51 Å, +0.1; none at 3.75 Å and all at 6.51 Å, +0.3; half at 3.75 Å and half at 6.51 Å, +6.7; all at 3.75 Å and all at 6.51 Å, +17.2. With each relaxed and with the full k-points, the best other state lies 0.1 meV per W higher. The gap depends on the order: in PBE+U and on the same k-points, the other state, with opposed spins and no net moment, has a gap that is 0.12 eV wider. The list leaves out further states, from +6.7 up.", "Occupations of the d shells' natural orbitals, out of 1 for each spin, with U = 6.2 eV on W: W, majority 0.99 × 2, 0.45, 0.35 × 2 and minority 0.36, 0.28, 0.18, 0.13, 0.06.", "These electrons may settle in several states, and this is the lowest that a search found in this cell. A run that starts from free atoms' orbitals, with high parallel spins, ends instead in a metal. That lies 18 meV per atom above the lowest state that a search of the orbitals finds, with both on a starting guess that a learned potential had relaxed and DFT hadn't.", "Band gap (PBE+U): 1.39 eV, indirect, from the zone-boundary point k = (0, 1, 0) to a point near k = (0, 1, 0.36). Both edges belong to the majority spin. The least direct gap within one spin is 1.44 eV, at a point near k = (0, 1, 0.39). Here k is in the reciprocal axes of the conventional cell."], "on_the_method": {"caveats": ["Its layers, chains or molecules are all but unbound in this functional, so its volume probably depends on where the relaxation stopped."]}}, "run_times": {"this_calculation": ["PBE+U single point, 16 runs: from 4 s (10 atoms, 3×3×3 k-mesh, spin-polarised, light settings) to 43 s (40 atoms, 8 k-points, spin-polarised, light settings) on 4 vCPUs (AMD EPYC), summing to 5.0 min.", "PBE+U single point (20 atoms, 64 k-points, spin-polarised, light settings): 40 s on 16 vCPUs (AMD EPYC).", "PBE+U search for the lowest filling of the orbitals, 2 runs (10 atoms, spin-polarised, light settings): 29 s (2×2×2 k-mesh) and 61 s (16 k-points) on 4 vCPUs (AMD EPYC).", "PBE+U single point, 8 runs (10 atoms, spin-polarised): from 9 s (45 k-points) to 31 s (128 k-points, light settings) on 4 vCPUs (AMD EPYC), summing to 2.5 min.", "PBE+U single point, 2 runs (20 atoms, spin-polarised, light settings): 13 s (64 k-points) and 25 s (48 k-points) on 16 vCPUs (AMD EPYC).", "PBE+U relaxation, 9 runs (spin-polarised): from 16 s (10 atoms, 5×5×5 k-mesh, 2 steps) to 98 s (10 atoms, 100 k-points, 14 steps) on 16 vCPUs, summing to 6.8 min.", "PBE+U single point with band energies, 2 runs (5 atoms, 252 k-points, spin-polarised): 9 s (bands at 21 k-points) and 12 s (bands at 95 k-points) on 4 vCPUs (AMD EPYC).", "Together these used 2.8 vCPU-hours."]}}